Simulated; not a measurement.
{"material": "amorphous Sc₀.₈Y₀.₂O₁.₅ on InGaAs₂", "family": "amorphous insulators on silicon, germanium and other cubic channels", "design": {"channel": "InGaAs2", "host": "Sc", "guest": "Y", "share": 0.2, "nitrogen": 0}, "what": "one periodic stack of amorphous Sc₀.₈Y₀.₂O₁.₅ and InGaAs₂(001), with two interfaces", "formula": "Ga24In24Sc48Y12As40O102", "method": "A stack is periodic, with two abrupt interfaces on InGaAs₂(001), and has no native oxide, interlayer, hydrogen or fixed charge. Both of the channel's faces end in Ga and In. The insulator has just enough extra anions to take the electrons of the faces' cut bonds. The channel is an unstrained, ordered cell of eight atoms, and not a random alloy. The insulator was melted and quenched between the faces by the learned potential PET-MAD, with every mass set to 25 u, under restraints that keep the channel whole, its back bonds free of anions, the anions apart and the film unpolarised. Then r²SCAN relaxed it for up to about eight steps at one k-point, with the channel's inner planes held, and lined up the two sides by the potentials at their atoms. The insulator's edges are medians over 6 cells of the glass alone, which PET-MAD quenched and r²SCAN relaxed. They are from PBE0 with 1/ε∞ of exact exchange, in one snapshot of PET-MAD's zero-point and 300 K vibrations. The channel's edges are HSE06's at r²SCAN's lattice, with the valence edge raised as spin–orbit coupling raises r²SCAN's. The code is our DFT code, but for the channel's lattice and spin–orbit shift and the glass's ε∞, which are VASP's.", "check_against_measurements": {"summary": "This method failed its check, against internal photoemission from one group on 12 channels and photoemission from seven groups on silicon. Between channels, a change in the insulator's conduction edge over the channel's valence edge was 0.68 eV off (root mean square), where 0.5 was allowed and predicting no change gives 0.70. A change of insulator was 0.69 eV off for electrons, against 0.64, and 0.87 for holes, against 0.92. Without silica, both were about twice as far off as predicting no change. Against internal photoemission, the conduction edges of insulators other than silica lay 0.5 eV too low on silicon, on average, and 0.5 eV too high on germanium. Barriers for holes were 0.7 eV too high on average, and Al₂O₃'s and HfO₂'s on silicon 0.9 to 2.3 eV too high. Nine of the alloy channels weren't compared, SiGe among them. The channel's gap, which the barrier for electrons subtracts, is unchecked, as are the density, the permittivity and the bonds.", "properties": {}}, "caveats": ["The potential feels no long-range field, and it sets where the ions near the interface end up, and so the interface's dipole. Melting eight pairs again in r²SCAN moved their mean barriers by up to 0.7 eV, and the standard errors leave that out.", "A stack has a gap if r²SCAN gives it over 0.3 eV at its one k-point. The others are averaged in, and the mean is unsound if they are the majority.", "By our own rule, a cell is partly crystallised if its cations' strongest Bragg peak is over half a perfect crystal's. Glassy ones have 0.15 to 0.4 of it, and some lie between.", "The hybrid's gaps of these glasses can miss those of real films by about 2 eV either way. Silica's is 9.9 eV against a measured 8.9 (Afanas'ev and Stesmans, 2000)."], "this_stack": {"electron_barrier_ev": 3.281, "hole_barrier_ev": 2.154, "r2scan_gap_at_one_k_point_ev": 1.485}, "mean_of_all_stacks": {"electron_barrier_ev": 2.884, "hole_barrier_ev": 2.551, "percent_with_a_gap": 100.0}, "partly_crystallised": false, "strongest_bragg_peak_of_the_cations": 0.219, "mean_atom_of_the_channel_faces": {"bonds_to_insulator_anions": 2.062, "bonds_to_insulator_cations": 0.125, "bonds_along_the_face": 0.0, "share_with_under_four_bonds": 0.125}, "largest_force_left_ev_angstrom": 0.121, "quench_ps": 13.8, "structure_from_learned_potential": {"lattice_angstrom": [[11.782, 0.0, 0.0], [0.0, 11.782, 0.0], [0.0, 0.0, 33.237]], "sites_fractional": [["Ga", 0.0139, 0.0182, 0.4375], ["In", 0.2421, 0.2338, 0.4408], ["Ga", 0.0334, 0.5282, 0.4484], ["In", 0.2297, 0.7916, 0.4571], ["Ga", 0.4813, 0.9759, 0.4442], ["In", 0.7403, 0.2623, 0.4579], ["Ga", 0.5077, 0.5337, 0.441], ["In", 0.7272, 0.7281, 0.4396], ["As", 0.1189, 0.3819, 0.4007], ["As", 0.393, 0.1242, 0.4001], ["As", 0.12, 0.8823, 0.3966], ["As", 0.3715, 0.6474, 0.4032], ["As", 0.6197, 0.3829, 0.4028], ["As", 0.8718, 0.1374, 0.4031], ["As", 0.6141, 0.8762, 0.3989], ["As", 0.8932, 0.6242, 0.4017], ["Ga", 0.9959, 0.2524, 0.3561], ["In", 0.2561, 0.0052, 0.3532], ["Ga", 0.0024, 0.751, 0.3548], ["In", 0.2586, 0.5083, 0.3559], ["Ga", 0.5077, 0.2567, 0.3559], ["In", 0.7529, 0.0042, 0.3553], ["Ga", 0.4949, 0.7494, 0.3552], ["In", 0.7537, 0.4998, 0.3555], ["As", 0.1151, 0.125, 0.3102], ["As", 0.385, 0.375, 0.3102], ["As", 0.1151, 0.625, 0.3102], ["As", 0.385, 0.875, 0.3102], ["As", 0.6151, 0.125, 0.3102], ["As", 0.885, 0.375, 0.3102], ["As", 0.6151, 0.625, 0.3102], ["As", 0.885, 0.875, 0.3102], ["Ga", 0.0, 0.0, 0.2658], ["In", 0.25, 0.25, 0.2658], ["Ga", 0.0, 0.5, 0.2658], ["In", 0.25, 0.75, 0.2658], ["Ga", 0.5, 0.0, 0.2658], ["In", 0.75, 0.25, 0.2658], ["Ga", 0.5, 0.5, 0.2658], ["In", 0.75, 0.75, 0.2658], ["As", 0.1151, 0.375, 0.2215], ["As", 0.385, 0.125, 0.2215], ["As", 0.1151, 0.875, 0.2215], ["As", 0.385, 0.625, 0.2215], ["As", 0.6151, 0.375, 0.2215], ["As", 0.885, 0.125, 0.2215], ["As", 0.6151, 0.875, 0.2215], ["As", 0.885, 0.625, 0.2215], ["Ga", 0.0, 0.25, 0.1772], ["In", 0.25, 0.0, 0.1772], ["Ga", 0.0, 0.75, 0.1772], ["In", 0.25, 0.5, 0.1772], ["Ga", 0.5, 0.25, 0.1772], ["In", 0.75, 0.0, 0.1772], ["Ga", 0.5, 0.75, 0.1772], ["In", 0.75, 0.5, 0.1772], ["As", 0.1151, 0.125, 0.1329], ["As", 0.385, 0.375, 0.1329], ["As", 0.1151, 0.625, 0.1329], ["As", 0.385, 0.875, 0.1329], ["As", 0.6151, 0.125, 0.1329], ["As", 0.885, 0.375, 0.1329], ["As", 0.6151, 0.625, 0.1329], ["As", 0.885, 0.875, 0.1329], ["Ga", 0.9966, 0.0052, 0.0892], ["In", 0.2445, 0.2561, 0.0879], ["Ga", 0.0015, 0.5006, 0.087], ["In", 0.2483, 0.7548, 0.0873], ["Ga", 0.4975, 0.0048, 0.0888], ["In", 0.7444, 0.2531, 0.0875], ["Ga", 0.5028, 0.5022, 0.0886], ["In", 0.7525, 0.748, 0.0874], ["As", 0.1272, 0.392, 0.0408], ["As", 0.3762, 0.1257, 0.0414], ["As", 0.1163, 0.8932, 0.044], ["As", 0.3876, 0.6275, 0.0427], ["As", 0.6274, 0.3915, 0.0413], ["As", 0.8838, 0.1302, 0.0428], ["As", 0.6307, 0.8975, 0.0446], ["As", 0.885, 0.6204, 0.0404], ["Ga", 0.9987, 0.2654, 0.0017], ["In", 0.2038, 0.051, 0.995], ["Ga", 0.997, 0.7664, 0.0033], ["In", 0.2785, 0.4989, 0.9876], ["Ga", 0.4638, 0.2946, 0.0131], ["In", 0.7909, 0.9848, 0.993], ["Ga", 0.5241, 0.7554, 0.0105], ["In", 0.7785, 0.4956, 0.9826], ["O", 0.9202, 0.1301, 0.6233], ["O", 0.6369, 0.1517, 0.7931], ["O", 0.8962, 0.3374, 0.5834], ["O", 0.599, 0.861, 0.7204], ["O", 0.6008, 0.2695, 0.4957], ["O", 0.5753, 0.7454, 0.9596], ["Y", 0.4474, 0.4999, 0.8179], ["O", 0.5164, 0.9955, 0.5685], ["O", 0.141, 0.1434, 0.6598], ["O", 0.5266, 0.5603, 0.7102], ["O", 0.1045, 0.1271, 0.4652], ["Sc", 0.3019, 0.211, 0.8475], ["Sc", 0.8997, 0.5104, 0.7691], ["O", 0.5024, 0.0773, 0.7317], ["O", 0.9913, 0.9211, 0.4812], ["Sc", 0.6702, 0.8403, 0.9154], ["Sc", 0.9526, 0.7325, 0.6907], ["Sc", 0.5635, 0.1451, 0.5369], ["Sc", 0.5626, 0.7911, 0.8341], ["Sc", 0.965, 0.7651, 0.5051], ["Y", 0.1917, 0.7818, 0.5829], ["O", 0.9704, 0.5747, 0.7163], ["Sc", 0.9307, 0.9502, 0.6122], ["Sc", 0.707, 0.3039, 0.8202], ["O", 0.3205, 0.9367, 0.6499], ["Sc", 0.9473, 0.4835, 0.6657], ["O", 0.3434, 0.4556, 0.6515], ["Sc", 0.9977, 0.3236, 0.8324], ["O", 0.6544, 0.4635, 0.5485], ["Sc", 0.3938, 0.9853, 0.7691], ["Sc", 0.4942, 0.2264, 0.7672], ["O", 0.0644, 0.4624, 0.7938], ["Y", 0.7902, 0.5955, 0.8707], ["O", 0.6945, 0.4356, 0.8616], ["O", 0.2349, 0.59, 0.8628], ["O", 0.9021, 0.6359, 0.8135], ["O", 0.5358, 0.9454, 0.8015], ["Sc", 0.4562, 0.8657, 0.683], ["O", 0.1266, 0.2314, 0.8026], ["O", 0.9802, 0.3096, 0.6764], ["Sc", 0.9662, 0.8261, 0.9168], ["O", 0.3915, 0.7972, 0.5683], ["O", 0.75, 0.5167, 0.7403], ["O", 0.6132, 0.6835, 0.8833], ["O", 0.2045, 0.0688, 0.86], ["O", 0.2092, 0.8678, 0.5177], ["O", 0.4362, 0.6928, 0.8179], ["Sc", 0.5933, 0.062, 0.8492], ["Y", 0.7777, 0.673, 0.6197], ["O", 0.2244, 0.3097, 0.4995], ["O", 0.2948, 0.8145, 0.8893], ["O", 0.8831, 0.8423, 0.9749], ["O", 0.4374, 0.258, 0.5533], ["Sc", 0.2763, 0.4413, 0.8926], ["Y", 0.5919, 0.349, 0.9039], ["O", 0.3382, 0.8634, 0.7296], ["O", 0.8651, 0.5673, 0.9319], ["O", 0.387, 0.8683, 0.4675], ["O", 0.8107, 0.9145, 0.757], ["Sc", 0.7316, 0.9014, 0.6785], ["O", 0.7567, 0.87, 0.6166], ["O", 0.51, 0.3147, 0.7132], ["O", 0.7373, 0.9988, 0.9341], ["O", 0.9136, 0.0163, 0.5559], ["O", 0.7841, 0.4932, 0.6424], ["O", 0.8185, 0.7871, 0.8858], ["O", 0.8484, 0.6155, 0.5595], ["O", 0.9512, 0.1387, 0.7274], ["O", 0.0155, 0.8221, 0.5556], ["Sc", 0.3878, 0.4447, 0.71], ["O", 0.349, 0.6103, 0.9418], ["Sc", 0.4122, 0.3428, 0.6124], ["Sc", 0.9936, 0.4595, 0.9275], ["O", 0.0584, 0.7259, 0.8787], ["Y", 0.6528, 0.4351, 0.6906], ["Sc", 0.7148, 0.3651, 0.6], ["O", 0.2911, 0.0502, 0.5605], ["O", 0.3909, 0.3638, 0.9727], ["O", 0.2258, 0.3148, 0.5963], ["O", 0.5642, 0.4116, 0.6249], ["O", 0.776, 0.7309, 0.6882], ["O", 0.9873, 0.4669, 0.869], ["Sc", 0.2207, 0.5035, 0.6119], ["Y", 0.9793, 0.4957, 0.5635], ["O", 0.2036, 0.2825, 0.8941], ["O", 0.6958, 0.2039, 0.5725], ["O", 0.6856, 0.2012, 0.8735], ["O", 0.113, 0.6491, 0.4745], ["Sc", 0.6567, 0.0028, 0.7568], ["O", 0.0983, 0.9188, 0.6197], ["O", 0.4193, 0.4756, 0.4826], ["O", 0.1611, 0.7056, 0.794], ["Sc", 0.8559, 0.1736, 0.6783], ["O", 0.5317, 0.7568, 0.6439], ["Y", 0.6538, 0.6823, 0.7377], ["Sc", 0.1471, 0.0549, 0.8006], ["Sc", 0.3828, 0.9249, 0.5274], ["O", 0.1565, 0.5035, 0.9379], ["O", 0.5545, 0.3593, 0.7999], ["O", 0.7232, 0.0657, 0.7011], ["Sc", 0.5138, 0.3962, 0.525], ["O", 0.273, 0.6615, 0.6228], ["Sc", 0.96, 0.9746, 0.7349], ["Sc", 0.1998, 0.6874, 0.9173], ["O", 0.2482, 0.0305, 0.9367], ["O", 0.8019, 0.7412, 0.4953], ["O", 0.437, 0.1242, 0.8723], ["O", 0.9821, 0.9915, 0.9046], ["O", 0.0789, 0.8422, 0.7095], ["Sc", 0.3349, 0.982, 0.8906], ["O", 0.7656, 0.9914, 0.8444], ["O", 0.3095, 0.3789, 0.833], ["O", 0.3417, 0.4922, 0.7646], ["Sc", 0.5155, 0.6036, 0.9252], ["Y", 0.2482, 0.4988, 0.5117], ["Sc", 0.283, 0.748, 0.8337], ["Sc", 0.1036, 0.1335, 0.9067], ["Sc", 0.8375, 0.0799, 0.8882], ["Sc", 0.0687, 0.6041, 0.8339], ["O", 0.6307, 0.4849, 0.9462], ["Sc", 0.2115, 0.3876, 0.7795], ["O", 0.6237, 0.6062, 0.4695], ["O", 0.9564, 0.6579, 0.6391], ["O", 0.9612, 0.2043, 0.8764], ["O", 0.9034, 0.93, 0.6754], ["O", 0.0838, 0.1677, 0.97], ["O", 0.8586, 0.3537, 0.7993], ["O", 0.5071, 0.038, 0.4933], ["O", 0.3745, 0.4855, 0.5651], ["Sc", 0.182, 0.8356, 0.7572], ["Y", 0.448, 0.638, 0.6029], ["O", 0.0266, 0.4438, 0.4974], ["Sc", 0.7017, 0.6218, 0.5281], ["O", 0.6247, 0.703, 0.5728], ["O", 0.7214, 0.2717, 0.6628], ["Y", 0.5717, 0.1572, 0.6756], ["O", 0.8701, 0.2333, 0.5002], ["O", 0.1616, 0.0426, 0.7369], ["Sc", 0.1691, 0.9739, 0.6715], ["Sc", 0.0662, 0.9862, 0.5316], ["O", 0.5511, 0.9117, 0.8815], ["Sc", 0.2545, 0.2143, 0.5508], ["O", 0.4545, 0.4635, 0.8875], ["O", 0.2688, 0.9139, 0.805], ["O", 0.5491, 0.9792, 0.6474], ["O", 0.3554, 0.1483, 0.7911], ["Y", 0.8564, 0.843, 0.8164], ["Sc", 0.3974, 0.0393, 0.6116], ["Sc", 0.0572, 0.2608, 0.6228], ["O", 0.4289, 0.187, 0.6347], ["O", 0.9088, 0.3614, 0.9703], ["O", 0.0251, 0.9332, 0.7916], ["O", 0.6919, 0.7401, 0.8015], ["Sc", 0.036, 0.2636, 0.4976], ["O", 0.1508, 0.579, 0.5593], ["O", 0.2275, 0.3292, 0.7242], ["Sc", 0.1111, 0.207, 0.7146], ["Sc", 0.8625, 0.1767, 0.5625], ["Sc", 0.5897, 0.8651, 0.5987], ["O", 0.0626, 0.4494, 0.6228], ["O", 0.0869, 0.7486, 0.9582], ["O", 0.0737, 0.1835, 0.5488]]}, "structure_after_r2scan": {"lattice_angstrom": [[11.782, 0.0, 0.0], [0.0, 11.782, 0.0], [0.0, 0.0, 33.237]], "sites_fractional": [["Ga", 0.0085, 0.0109, 0.4371], ["In", 0.2388, 0.2277, 0.4395], ["Ga", 0.0297, 0.5127, 0.4472], ["In", 0.2244, 0.7776, 0.4554], ["Ga", 0.4755, 0.964, 0.444], ["In", 0.7332, 0.2463, 0.4585], ["Ga", 0.5004, 0.5211, 0.4408], ["In", 0.719, 0.7127, 0.4411], ["As", 0.1186, 0.3763, 0.3988], ["As", 0.3927, 0.1195, 0.4004], ["As", 0.1148, 0.8754, 0.3961], ["As", 0.3701, 0.6421, 0.4028], ["As", 0.6171, 0.3748, 0.4034], ["As", 0.8673, 0.1316, 0.4025], ["As", 0.6132, 0.8668, 0.3997], ["As", 0.8906, 0.6196, 0.4016], ["Ga", 0.9927, 0.2482, 0.356], ["In", 0.2529, 0.0014, 0.3542], ["Ga", 0.9989, 0.7476, 0.3545], ["In", 0.2565, 0.506, 0.3556], ["Ga", 0.5053, 0.2535, 0.356], ["In", 0.7486, 0.9986, 0.3556], ["Ga", 0.4933, 0.7463, 0.3552], ["In", 0.7501, 0.4959, 0.3562], ["As", 0.1151, 0.125, 0.3102], ["As", 0.385, 0.375, 0.3102], ["As", 0.1151, 0.625, 0.3102], ["As", 0.385, 0.875, 0.3102], ["As", 0.6151, 0.125, 0.3102], ["As", 0.885, 0.375, 0.3102], ["As", 0.6151, 0.625, 0.3102], ["As", 0.885, 0.875, 0.3102], ["Ga", 0.0, 0.0, 0.2658], ["In", 0.25, 0.25, 0.2658], ["Ga", 0.0, 0.5, 0.2658], ["In", 0.25, 0.75, 0.2658], ["Ga", 0.5, 0.0, 0.2658], ["In", 0.75, 0.25, 0.2658], ["Ga", 0.5, 0.5, 0.2658], ["In", 0.75, 0.75, 0.2658], ["As", 0.1151, 0.375, 0.2215], ["As", 0.385, 0.125, 0.2215], ["As", 0.1151, 0.875, 0.2215], ["As", 0.385, 0.625, 0.2215], ["As", 0.6151, 0.375, 0.2215], ["As", 0.885, 0.125, 0.2215], ["As", 0.6151, 0.875, 0.2215], ["As", 0.885, 0.625, 0.2215], ["Ga", 0.0, 0.25, 0.1772], ["In", 0.25, 0.0, 0.1772], ["Ga", 0.0, 0.75, 0.1772], ["In", 0.25, 0.5, 0.1772], ["Ga", 0.5, 0.25, 0.1772], ["In", 0.75, 0.0, 0.1772], ["Ga", 0.5, 0.75, 0.1772], ["In", 0.75, 0.5, 0.1772], ["As", 0.1151, 0.125, 0.1329], ["As", 0.385, 0.375, 0.1329], ["As", 0.1151, 0.625, 0.1329], ["As", 0.385, 0.875, 0.1329], ["As", 0.6151, 0.125, 0.1329], ["As", 0.885, 0.375, 0.1329], ["As", 0.6151, 0.625, 0.1329], ["As", 0.885, 0.875, 0.1329], ["Ga", 0.9979, 0.0019, 0.0887], ["In", 0.2462, 0.2537, 0.0878], ["Ga", 0.0019, 0.4981, 0.0868], ["In", 0.25, 0.7524, 0.0873], ["Ga", 0.4989, 0.002, 0.0887], ["In", 0.7459, 0.251, 0.0872], ["Ga", 0.5025, 0.5009, 0.0889], ["In", 0.7544, 0.7452, 0.0868], ["As", 0.1244, 0.3853, 0.0407], ["As", 0.3766, 0.1198, 0.0417], ["As", 0.1153, 0.8855, 0.0438], ["As", 0.3841, 0.6198, 0.043], ["As", 0.6262, 0.3893, 0.0416], ["As", 0.8804, 0.1213, 0.0423], ["As", 0.6282, 0.8912, 0.0435], ["As", 0.8826, 0.6119, 0.0402], ["Ga", 0.9967, 0.2549, 0.0018], ["In", 0.2031, 0.0431, 0.9956], ["Ga", 0.997, 0.7552, 0.0032], ["In", 0.2746, 0.4894, 0.9876], ["Ga", 0.4629, 0.2897, 0.0143], ["In", 0.7907, 0.9709, 0.9917], ["Ga", 0.5245, 0.7425, 0.0109], ["In", 0.7742, 0.4839, 0.9819], ["O", 0.9124, 0.114, 0.62], ["O", 0.6305, 0.1298, 0.793], ["O", 0.886, 0.3179, 0.5804], ["O", 0.5992, 0.8354, 0.7198], ["O", 0.5926, 0.2464, 0.4952], ["O", 0.5794, 0.7223, 0.9611], ["Y", 0.4385, 0.4775, 0.8186], ["O", 0.5071, 0.9665, 0.569], ["O", 0.1322, 0.113, 0.6577], ["O", 0.5252, 0.535, 0.7098], ["O", 0.1001, 0.125, 0.4599], ["Sc", 0.2912, 0.1873, 0.8467], ["Sc", 0.8955, 0.4783, 0.7704], ["O", 0.4968, 0.0519, 0.7323], ["O", 0.9882, 0.9147, 0.4807], ["Sc", 0.6691, 0.8174, 0.9159], ["Sc", 0.9592, 0.6847, 0.6941], ["Sc", 0.5553, 0.1223, 0.5377], ["Sc", 0.5583, 0.7677, 0.8349], ["Sc", 0.9642, 0.7515, 0.4966], ["Y", 0.1799, 0.7466, 0.5787], ["O", 0.9712, 0.5293, 0.7163], ["Sc", 0.9155, 0.9387, 0.6128], ["Sc", 0.7014, 0.2798, 0.8204], ["O", 0.3072, 0.9123, 0.6509], ["Sc", 0.9416, 0.4457, 0.664], ["O", 0.337, 0.4292, 0.6513], ["Sc", 0.9966, 0.3003, 0.8345], ["O", 0.6365, 0.4442, 0.5487], ["Sc", 0.3901, 0.9622, 0.7704], ["Sc", 0.4872, 0.204, 0.7678], ["O", 0.0613, 0.4372, 0.795], ["Y", 0.7855, 0.576, 0.8696], ["O", 0.6913, 0.415, 0.861], ["O", 0.2324, 0.5696, 0.8619], ["O", 0.8981, 0.6106, 0.8124], ["O", 0.5313, 0.922, 0.8023], ["Sc", 0.4514, 0.8469, 0.6838], ["O", 0.1265, 0.2067, 0.8051], ["O", 0.9794, 0.2781, 0.6748], ["Sc", 0.9624, 0.8042, 0.9163], ["O", 0.3715, 0.7621, 0.5628], ["O", 0.7459, 0.491, 0.7413], ["O", 0.61, 0.6622, 0.884], ["O", 0.1964, 0.0443, 0.8608], ["O", 0.2012, 0.8503, 0.5154], ["O", 0.432, 0.6702, 0.8177], ["Sc", 0.5859, 0.0389, 0.8497], ["Y", 0.7764, 0.6495, 0.6221], ["O", 0.2194, 0.2924, 0.4997], ["O", 0.2901, 0.7948, 0.8876], ["O", 0.8818, 0.8279, 0.9747], ["O", 0.4298, 0.2349, 0.5528], ["Sc", 0.2679, 0.4172, 0.8916], ["Y", 0.5877, 0.3303, 0.9029], ["O", 0.3393, 0.8368, 0.7314], ["O", 0.8588, 0.5561, 0.9315], ["O", 0.3798, 0.8557, 0.4653], ["O", 0.8076, 0.889, 0.7529], ["Sc", 0.7461, 0.8785, 0.6864], ["O", 0.7567, 0.8487, 0.6231], ["O", 0.5056, 0.2908, 0.714], ["O", 0.7341, 0.979, 0.9331], ["O", 0.9021, 0.9902, 0.5556], ["O", 0.777, 0.4681, 0.6431], ["O", 0.815, 0.7684, 0.8845], ["O", 0.8296, 0.582, 0.5635], ["O", 0.9471, 0.1221, 0.7303], ["O", 0.0089, 0.7841, 0.5495], ["Sc", 0.3867, 0.4232, 0.7094], ["O", 0.3477, 0.6025, 0.9438], ["Sc", 0.4068, 0.3169, 0.6123], ["Sc", 0.9904, 0.4507, 0.9282], ["O", 0.0534, 0.7014, 0.8788], ["Y", 0.6508, 0.4067, 0.6911], ["Sc", 0.7084, 0.3439, 0.5989], ["O", 0.2852, 0.0267, 0.5602], ["O", 0.3855, 0.3536, 0.9744], ["O", 0.2212, 0.2873, 0.5959], ["O", 0.5604, 0.3768, 0.6266], ["O", 0.7868, 0.7059, 0.6918], ["O", 0.9852, 0.446, 0.87], ["Sc", 0.2159, 0.4761, 0.6109], ["Y", 0.9713, 0.4762, 0.5625], ["O", 0.1936, 0.2602, 0.8933], ["O", 0.6887, 0.181, 0.572], ["O", 0.6789, 0.1792, 0.8734], ["O", 0.1108, 0.6331, 0.4723], ["Sc", 0.6507, 0.982, 0.7576], ["O", 0.0853, 0.9011, 0.6108], ["O", 0.4099, 0.4567, 0.4804], ["O", 0.155, 0.6846, 0.7926], ["Sc", 0.8544, 0.1415, 0.6786], ["O", 0.5154, 0.7393, 0.6429], ["Y", 0.6515, 0.6561, 0.7386], ["Sc", 0.1396, 0.028, 0.8016], ["Sc", 0.375, 0.9023, 0.5268], ["O", 0.1567, 0.4873, 0.937], ["O", 0.5458, 0.3347, 0.8023], ["O", 0.7146, 0.044, 0.7029], ["Sc", 0.5015, 0.374, 0.5237], ["O", 0.2632, 0.6356, 0.6218], ["Sc", 0.9627, 0.9576, 0.7361], ["Sc", 0.1979, 0.6689, 0.9166], ["O", 0.2416, 0.0127, 0.9375], ["O", 0.8006, 0.7129, 0.4957], ["O", 0.4282, 0.0984, 0.8712], ["O", 0.9762, 0.9704, 0.9047], ["O", 0.0707, 0.8122, 0.7077], ["Sc", 0.326, 0.962, 0.8909], ["O", 0.7606, 0.9708, 0.8419], ["O", 0.3028, 0.3554, 0.8333], ["O", 0.3377, 0.464, 0.7644], ["Sc", 0.5112, 0.5829, 0.926], ["Y", 0.2408, 0.4802, 0.5102], ["Sc", 0.2777, 0.7263, 0.8324], ["Sc", 0.0959, 0.1113, 0.9075], ["Sc", 0.8322, 0.0576, 0.8868], ["Sc", 0.0648, 0.5822, 0.8332], ["O", 0.6267, 0.4628, 0.946], ["Sc", 0.206, 0.3601, 0.7788], ["O", 0.6135, 0.594, 0.4702], ["O", 0.9552, 0.6253, 0.64], ["O", 0.9546, 0.1816, 0.877], ["O", 0.9084, 0.9462, 0.6756], ["O", 0.0806, 0.1549, 0.9707], ["O", 0.856, 0.3282, 0.8011], ["O", 0.5001, 0.0177, 0.4941], ["O", 0.3662, 0.4612, 0.5641], ["Sc", 0.1822, 0.8127, 0.7544], ["Y", 0.4379, 0.6225, 0.5999], ["O", 0.0211, 0.4265, 0.4958], ["Sc", 0.6921, 0.6029, 0.5301], ["O", 0.6209, 0.6891, 0.575], ["O", 0.7212, 0.2446, 0.6641], ["Y", 0.5659, 0.1352, 0.6757], ["O", 0.8653, 0.2134, 0.4991], ["O", 0.1476, 0.0108, 0.7366], ["Sc", 0.1493, 0.9442, 0.6661], ["Sc", 0.0606, 0.9578, 0.5366], ["O", 0.5512, 0.8893, 0.8819], ["Sc", 0.2498, 0.1903, 0.5497], ["O", 0.4466, 0.4439, 0.8886], ["O", 0.2597, 0.8918, 0.804], ["O", 0.5354, 0.9612, 0.6476], ["O", 0.3482, 0.1245, 0.7907], ["Y", 0.8505, 0.8216, 0.8154], ["Sc", 0.3874, 0.0143, 0.6126], ["Sc", 0.0537, 0.233, 0.6203], ["O", 0.4207, 0.1626, 0.6349], ["O", 0.9074, 0.3518, 0.9707], ["O", 0.0141, 0.9131, 0.7939], ["O", 0.6872, 0.7164, 0.8018], ["Sc", 0.0312, 0.2452, 0.4973], ["O", 0.1445, 0.5552, 0.5585], ["O", 0.2205, 0.3, 0.7241], ["Sc", 0.1065, 0.1797, 0.7126], ["Sc", 0.8551, 0.1553, 0.5606], ["Sc", 0.5913, 0.8489, 0.6027], ["O", 0.0563, 0.4195, 0.6203], ["O", 0.0844, 0.7297, 0.9582], ["O", 0.0675, 0.1585, 0.5479]]}, "definitions": "The barrier for holes is the channel's valence edge less the insulator's, and that for electrons is the insulator's conduction edge less the channel's. By our own rule, the glass's valence edge passes over one filled level for every 20 anions, which in oxides usually puts it 0.2 to 0.7 eV under the highest, and with nitrogen can put it further. Its conduction edge passes over up to as many empty levels that are spread over fewer than ten atoms.", "run_times": ["r²SCAN and HSE06 on the channel's crystal in our DFT code (8 atoms): 279 s on 16 vCPUs (AMD EPYC).", "melt, quench and vibrations of the glass with PET-MAD, 6 runs (100 atoms): 1,062 to 2,041 s each on 4 vCPUs (AMD EPYC, Intel Xeon).", "r²SCAN relaxation of the glass in our DFT code, 6 runs (100 atoms): 71 to 405 s each on 16 vCPUs (AMD EPYC, Intel Xeon).", "levels of the glass in our DFT code, once with HSE06 and twice with dielectric-dependent PBE0, 6 runs (100 atoms): 217 to 459 s each on 16 vCPUs (AMD EPYC, Intel Xeon).", "melt and quench of the insulator on the channel with PET-MAD, 10 runs (250 atoms): 659 to 1,429 s each on 16 vCPUs (AMD EPYC, Intel Xeon).", "r²SCAN relaxation of the stack in our DFT code, 10 runs (250 atoms): 231 to 443 s each on 16 vCPUs (AMD EPYC, Intel Xeon)."]}